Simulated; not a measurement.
{"formula": "Au5Zn6Ga", "space_group": "Cmmm", "property": "relaxed structure and formation energy", "method": {"name": "r²SCAN", "program": "dft", "known_error": "On alloys and other crystals with few anions or none in our tests, it missed measured formation enthalpies by 0.05 eV per atom and volumes by 1.5% on average. Its competing phases and elements may have used any of our builds. Put on one zero, their energies agreed within 0.13 meV per atom in nine of ten, but about one magnetic run in fifty ended in another state."}, "notes": ["A learned potential took the relaxation's first steps, and DFT finished it. No distortion of lower symmetry was looked for, except any that an order of spins or orbitals brings, so the crystal may be unstable against one.", "The values with spin–orbit coupling rest on a further run, with no atom moved. All the others leave it out.", "The hull is built from a list of measured and predicted phases of these elements, in the same method. Most of those were relaxed by a learned potential and then loosely by DFT, which in a few left the potential's cell as it was.", "In our tests the cohesive energies of 22 transition metals missed by 0.4 eV per atom on average, and a compound carries its elements' errors in proportion.", "The states at the Fermi level are averaged over about 0.1 eV.", "A label such as Au1 counts that element's sites, in the structure's order.", "The formation energy is relative to fcc Au, hcp Zn and α-Ga.", "Our list of phases has no other structure of this formula, so none was compared."], "structure": {"cell": {"a": 4.646, "b": 13.713, "c": 5.906}, "sites": [["Au", "2a", 0, 0, 0], ["Au", "4i", 0, 0.3362, 0], ["Au", "4j", 0, 0.3361, 0.5], ["Zn", "4l", 0, 0.5, 0.2488], ["Zn", "8n", 0, 0.1694, 0.2486], ["Ga", "2d", 0, 0, 0.5]], "relaxed_in": "r²SCAN", "before_relaxation": {"source": "a calculated one from the Alexandria database", "space_group": "Cmmm", "cell": {"a": 4.714, "b": 13.76, "c": 6.041}, "sites": [["Au", "2a", 0, 0, 0], ["Au", "4i", 0, 0.3367, 0], ["Au", "4j", 0, 0.335, 0.5], ["Zn", "4l", 0, 0.5, 0.2519], ["Zn", "8n", 0, 0.1685, 0.2499], ["Ga", "2d", 0, 0, 0.5]]}}, "values": {"formation_energy_eV_per_atom": -0.155, "energy_above_hull_meV_per_atom": 63, "cohesive_energy_eV_per_atom": 2.55, "band_gap_eV": 0.0, "states_at_fermi_level_per_eV_per_atom": 0.22, "unenhanced_sommerfeld_coefficient_mJ_per_K2_per_mol_of_atoms": 0.51, "density_g_per_cm3": 12.77, "volume_Å3_per_atom": 15.68, "magnetic_order": "none", "formation_energy_with_spin_orbit_eV_per_atom": -0.162, "band_gap_with_spin_orbit_eV": 0.0, "states_at_fermi_level_with_spin_orbit_per_eV_per_atom": 0.22, "dimensions_of_bonding": 3, "is_polar": false, "nearest_neighbours_Å": {"Au–Zn": 2.68, "Zn–Ga": 2.76}, "neighbours": {"Au1": "8 Zn at 2.75 Å, 2 Ga at 2.95 Å and 4 Au at 3.23 Å", "Au2": "8 Zn (2 at 2.68, 2 at 2.72 and 4 at 2.75 Å) and 6 Au (2 at 2.95, 2 at 3.23 and 2 at 3.31 Å)", "Au3": "8 Zn (2 at 2.69, 2 at 2.73 and 4 at 2.76 Å), 2 Au at 2.95 Å and 2 Ga at 3.23 Å", "Zn1": "6 Au (2 at 2.68, 2 at 2.69 and 2 at 2.75 Å), 2 Ga at 2.76 Å and 2 Zn at 2.94 and 2.97 Å", "Zn2": "7 Au at 2.72 to 2.76 Å, 1 Ga at 2.76 Å and 6 Zn at 2.94 to 3.29 Å", "Ga": "8 Zn at 2.76 Å and 6 Au (2 at 2.95 and 4 at 3.23 Å)"}, "lowest_mixture_of_other_formulas": [{"formula": "AuZn", "space_group": "P2_13", "share_of_atoms": 0.625, "formation_energy_eV_per_atom": -0.232, "structure_is_by_analogy": true}, {"formula": "AuZn3", "space_group": "Pm-3n", "share_of_atoms": 0.25, "formation_energy_eV_per_atom": -0.18, "structure_is_from": "the Materials Project"}, {"formula": "AuGa2", "space_group": "Fm-3m", "share_of_atoms": 0.125, "formation_energy_eV_per_atom": -0.225, "structure_is_from": "the Materials Project"}], "energy_above_that_mixture_meV_per_atom": 63}, "notes_on_the_results": {"notes": ["The AuZn in the mixture lies 10 meV per atom below a measured form, which is in space group Pm-3m (COD 1510322).", "No lower state came from starting with parallel spins."]}, "run_times": {"relaxation_and_ground_state": ["The learned potential PET-MAD, first guess at the structure, which DFT may not use (12 atoms): 13 s on 4 vCPUs (Intel Xeon).", "r²SCAN single point, 4 runs (12 atoms): from 9 s (48 k-points, spin-polarised) to 35 s (162 k-points, spin-polarised, light settings) on 4 vCPUs, summing to 99 s.", "r²SCAN single point (12 atoms, 480 k-points): 10 s on 16 vCPUs (AMD EPYC).", "r²SCAN relaxation, 2 runs (12 atoms): 12 s (192 k-points, 5 steps) and 13 s (480 k-points, 6 steps) on 16 vCPUs (AMD EPYC).", "r²SCAN single point with band energies (12 atoms, 240 k-points, bands at 214 k-points): 14 s on 16 vCPUs (Intel Xeon).", "r²SCAN single point with density of states (12 atoms, 135 k-points, 1,080-point k-mesh for the density of states): 10 s on 16 vCPUs (AMD EPYC).", "r²SCAN+SOC single point with density of states (12 atoms, 135 k-points, 1,080-point k-mesh for the density of states): 44 s on 16 vCPUs (AMD EPYC).", "Together these used 35 vCPU-minutes."]}}